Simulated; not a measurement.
{"material": "amorphous SiO₂/largely crystalline HfO₂ with an oxide layer of 75% Mo and 25% La", "family": "dipole layers between amorphous silica and largely crystalline hafnia", "design": {"dopant": "Mo", "codopant": "La", "share": 25}, "added_cations_1e14_per_cm2": {"La": 1.81, "Mo": 5.44}, "method": "Learned potentials made this structure. NEP89 quenched the two films, and PET-MAD relaxed them, and then, with every mass set to 25 u, melted the middle of the stack at 5000 K, held it at 3200 K for 4.5 ps, cooled it to 1400 K in 9 ps and then to 100 K, and relaxed it. r²SCAN at 500 eV (PAW, Γ point, dipole correction) then relaxed it for up to 12 steps, towards 0.12 eV/Å. Atoms tagged 0 stayed where the potentials put them, and those tagged 2 moved as one body. The undoped stacks' and crystalline oxides' values were calculated beforehand in the DFT code, with the same PAW files. A threshold shift is the vacuum step of a blank, which is the same stack with a layer of HfO₂, less this stack's.", "check_against_measurements": "This method missed its check: for six elements, differences between mean shifts were 0.32 V off, where 0.25 was allowed and predicting no change gives 0.44. That supports a large change's direction, and not its size. The other quantities are unchecked. No measured shift was compared for Mo.", "limits": "There is no silicon channel, gate metal or fixed charge, and the layer was put at the interface by hand. The potentials have no explicit long-range electrostatics. PET-MAD's energies favour large dipoles more than r²SCAN's do, so it probably exaggerates differences between layers. The slab's free faces can set its gap. The melt's height is fixed by an assumed volume for each oxide, which the added thickness mostly repeats.", "note": "This is one small glass. Its step scatters from glass to glass by 0.6 to 1.2 V, depending on the layer, so only the mean of many is a prediction. A state's shares are as the DFT code divides it among the atoms, and another division would give other shares.", "zero_of_the_shifts": "The blank only adds HfO₂ to HfO₂, which should shift nothing, yet its vacuum step lies 0.26 ± 0.05 V from that of the stack with no layer, for an unknown cause. So the zero of these shifts is unsure by about that much, and those from the blank were mostly more negative than the measured ones.", "threshold_shift_of_all_cells_V": {"mean": -0.326, "standard_error": 0.084, "cells": 125, "mean_from_the_stack_with_no_layer": -0.053}, "r2SCAN": {"vacuum_step_hafnia_less_silica_eV": -0.492, "slab_gap_eV": 2.651, "highest_filled_state_shares": {"O": 0.95, "Si": 0.0, "Hf": 0.05, "Mo": 0.0, "La": 0.0}, "lowest_empty_state_shares": {"O": 0.4, "Si": 0.0, "Hf": 0.02, "Mo": 0.57, "La": 0.01}, "threshold_shift_V": -0.89, "largest_force_left_eV_per_angstrom": 0.31, "dopants": {"La": {"effective_coordination_number": 5.43, "oxygen_bond_angstrom": 2.397, "share_of_its_oxygens_on_Si": 0.09, "share_of_its_oxygens_on_Hf": 0.45}, "Mo": {"effective_coordination_number": 3.9, "oxygen_bond_angstrom": 1.777, "share_of_its_oxygens_on_Si": 0.04, "share_of_its_oxygens_on_Hf": 0.43}}, "Si_O_Si_bridges": 47, "oxygens_on_one_Si": 2, "O_O_bonds": 0}, "structure_from_the_learned_potentials": {"cell_angstrom": [10.5, 10.5, 30.0], "elements": "O O O O O O O O Si O Si O O O Si O Si O O Si O Si O O Si Si Si O O O Si O O O Si O Si O O O Si O O O O O O O O Si Si Si Si O Si O O O O Si O O Si O Si O Si O O O Si Si Hf O O Hf Hf O O O O Hf O O O O O Hf O Hf O O O O Hf O O Hf O Hf O Hf O O O O O O Hf O O O O Hf Hf Hf O Hf O O Hf O O O Hf O Hf O O O Hf Hf O O Hf O Hf O O O Hf O Hf O O O O O O O O Mo O La O O Mo O O Mo O O O O O Mo La O O Mo O Mo O", "tags": "00101010110110110010100000011110010101010110100010100010111100111010101121212222121221211112112121121212221122221211212211212212212211211112121111111111111111111111111111111", "positions_angstrom": [[5.346, 7.885, 5.323], [6.791, 5.822, 5.723], [6.406, 10.294, 10.121], [0.037, 2.566, 6.539], [6.013, 6.115, 11.865], [3.437, 4.273, 7.958], [8.64, 5.547, 11.909], [1.665, 0.792, 5.57], [3.66, 9.072, 10.988], [7.242, 2.1, 10.071], [1.586, 2.216, 6.333], [7.266, 4.947, 9.752], [0.582, 9.25, 10.5], [2.336, 8.826, 7.069], [7.575, 0.669, 9.373], [1.715, 3.44, 9.732], [7.77, 0.373, 6.171], [4.191, 5.452, 5.699], [6.874, 3.675, 12.084], [1.474, 7.513, 7.545], [5.198, 1.702, 11.94], [8.383, 5.905, 5.993], [7.542, 0.557, 7.767], [5.347, 9.317, 7.519], [9.937, 8.491, 5.783], [5.214, 8.133, 8.634], [2.143, 9.734, 5.708], [0.356, 4.011, 11.853], [5.032, 8.809, 11.842], [3.925, 8.578, 9.484], [10.217, 0.033, 10.969], [5.153, 6.782, 7.718], [8.458, 3.424, 7.858], [2.632, 2.488, 11.951], [2.932, 2.97, 8.772], [3.253, 0.11, 11.093], [5.375, 6.476, 6.121], [7.541, 8.974, 12.164], [8.534, 5.994, 7.618], [2.57, 8.022, 11.574], [9.028, 3.075, 6.36], [7.612, 1.146, 12.521], [9.853, 4.954, 9.633], [8.937, 9.77, 5.872], [0.406, 6.647, 11.394], [9.098, 7.178, 5.246], [3.725, 9.862, 5.267], [1.899, 6.135, 6.766], [8.99, 0.097, 9.91], [8.52, 4.809, 8.728], [6.451, 8.922, 10.986], [2.922, 4.879, 6.527], [5.168, 9.394, 5.89], [10.449, 7.977, 7.237], [8.227, 10.225, 12.995], [0.84, 8.941, 5.004], [6.417, 7.875, 9.734], [0.462, 1.456, 10.921], [9.763, 10.266, 12.507], [1.243, 2.848, 11.168], [6.382, 10.398, 5.457], [2.355, 1.893, 7.719], [1.228, 7.778, 10.626], [4.04, 2.25, 9.698], [6.725, 2.153, 11.632], [8.192, 1.866, 5.663], [3.795, 1.643, 11.194], [2.261, 3.598, 5.735], [1.595, 7.257, 9.14], [8.988, 4.465, 5.508], [10.07, 5.281, 11.21], [7.15, 5.113, 11.377], [3.96, 2.363, 24.571], [9.833, 5.255, 14.839], [2.671, 4.116, 24.941], [5.592, 7.475, 19.524], [1.294, 4.115, 23.471], [0.172, 9.365, 23.175], [7.952, 5.858, 22.981], [7.946, 9.36, 22.98], [4.344, 8.998, 18.293], [3.956, 9.363, 24.572], [4.924, 2.343, 19.852], [5.425, 5.864, 23.174], [5.111, 7.613, 24.992], [6.883, 5.872, 19.401], [2.698, 9.363, 22.989], [5.57, 4.225, 19.776], [1.556, 5.761, 19.371], [8.734, 3.673, 17.752], [4.23, 8.36, 15.315], [7.916, 7.612, 24.933], [6.805, 0.737, 21.034], [2.055, 7.725, 16.985], [1.294, 7.616, 23.473], [9.254, 7.556, 20.677], [2.666, 0.613, 24.943], [2.659, 9.266, 20.906], [1.57, 7.569, 21.386], [3.962, 5.863, 24.569], [9.32, 0.628, 21.141], [6.545, 4.114, 23.466], [4.03, 0.257, 20.689], [10.357, 7.616, 24.996], [5.112, 4.114, 24.994], [2.668, 7.616, 24.945], [1.63, 4.003, 21.349], [6.769, 7.564, 21.327], [9.205, 9.363, 24.564], [2.702, 5.867, 22.988], [0.174, 2.365, 23.175], [5.421, 9.365, 23.176], [4.068, 4.174, 21.212], [9.207, 2.364, 24.565], [5.495, 0.449, 19.334], [0.21, 0.517, 19.616], [5.108, 0.614, 24.996], [3.181, 2.322, 20.939], [7.915, 0.616, 24.929], [10.355, 0.614, 24.993], [0.502, 4.088, 19.703], [6.658, 9.238, 19.409], [7.918, 4.116, 24.942], [9.39, 5.252, 18.987], [6.538, 0.615, 23.464], [7.949, 2.372, 22.981], [8.158, 9.348, 20.78], [0.177, 5.866, 23.18], [10.359, 4.112, 24.995], [1.555, 0.688, 21.288], [1.292, 0.615, 23.471], [9.206, 5.862, 24.567], [4.901, 5.058, 15.107], [7.355, 3.026, 19.092], [6.541, 7.615, 23.463], [9.382, 7.878, 13.963], [2.911, 5.937, 20.856], [2.111, 5.19, 14.775], [1.552, 9.466, 19.268], [2.7, 2.361, 22.989], [8.275, 5.824, 20.864], [5.422, 2.365, 23.176], [8.275, 2.408, 20.875], [6.524, 0.398, 17.329], [2.645, 10.422, 16.278], [4.331, 5.828, 19.39], [6.105, 1.915, 15.077], [5.624, 6.88, 17.283], [9.782, 2.404, 19.265], [9.381, 9.628, 19.121], [8.552, 2.091, 16.394], [5.913, 5.33, 16.519], [5.321, 4.114, 17.623], [0.082, 7.573, 18.665], [0.617, 2.831, 14.378], [6.957, 6.71, 14.759], [7.268, 0.98, 15.851], [9.468, 4.113, 21.179], [2.484, 2.941, 16.297], [8.756, 6.767, 15.066], [7.696, 4.849, 16.476], [4.013, 1.176, 17.943], [4.053, 7.797, 20.822], [7.931, 10.19, 14.608], [0.734, 0.976, 17.601], [2.389, 1.623, 17.406], [4.774, 6.77, 13.564], [0.219, 3.984, 17.178], [2.058, 2.53, 19.182], [3.349, 8.852, 16.759], [9.121, 7.418, 16.653], [0.832, 4.193, 15.352], [6.862, 4.097, 21.377]]}, "structure_after_r2SCAN": {"cell_angstrom": [10.5, 10.5, 30.0], "elements": "O O O O O O O O Si O Si O O O Si O Si O O Si O Si O O Si Si Si O O O Si O O O Si O Si O O O Si O O O O O O O O Si Si Si Si O Si O O O O Si O O Si O Si O Si O O O Si Si Hf O O Hf Hf O O O O Hf O O O O O Hf O Hf O O O O Hf O O Hf O Hf O Hf O O O O O O Hf O O O O Hf Hf Hf O Hf O O Hf O O O Hf O Hf O O O Hf Hf O O Hf O Hf O O O Hf O Hf O O O O O O O O Mo O La O O Mo O O Mo O O O O O Mo La O O Mo O Mo O", "tags": "00101010110110110010100000011110010101010110100010100010111100111010101121212222121221211112112121121212221122221211212211212212212211211112121111111111111111111111111111111", "positions_angstrom": [[5.346, 7.885, 5.323], [6.791, 5.822, 5.723], [6.458, 10.25, 10.132], [0.037, 2.566, 6.539], [5.971, 5.992, 11.878], [3.437, 4.273, 7.958], [8.669, 5.587, 11.891], [1.665, 0.792, 5.57], [3.715, 9.067, 11.018], [7.276, 2.066, 10.063], [1.586, 2.216, 6.333], [7.283, 4.925, 9.77], [0.661, 9.25, 10.395], [2.336, 8.826, 7.069], [7.602, 0.639, 9.37], [1.735, 3.476, 9.726], [7.77, 0.373, 6.171], [4.191, 5.452, 5.699], [7.054, 3.615, 12.107], [1.474, 7.513, 7.545], [5.244, 1.754, 11.927], [8.383, 5.905, 5.993], [7.542, 0.557, 7.767], [5.347, 9.317, 7.519], [9.937, 8.491, 5.783], [5.214, 8.133, 8.634], [2.143, 9.734, 5.708], [0.36, 3.998, 11.829], [5.084, 8.756, 11.845], [3.942, 8.596, 9.496], [10.294, 0.028, 10.873], [5.153, 6.782, 7.718], [8.458, 3.424, 7.858], [2.676, 2.515, 11.917], [2.932, 2.97, 8.772], [3.319, 0.107, 11.143], [5.375, 6.476, 6.121], [7.654, 8.883, 12.082], [8.534, 5.994, 7.618], [2.598, 8.019, 11.568], [9.028, 3.075, 6.36], [7.648, 1.039, 12.474], [9.865, 4.953, 9.614], [8.937, 9.77, 5.872], [0.46, 6.632, 11.359], [9.098, 7.178, 5.246], [3.725, 9.862, 5.267], [1.899, 6.135, 6.766], [9.049, 0.092, 9.84], [8.52, 4.809, 8.728], [6.488, 8.862, 10.982], [2.922, 4.879, 6.527], [5.168, 9.394, 5.89], [10.449, 7.977, 7.237], [8.336, 10.135, 12.896], [0.84, 8.941, 5.004], [6.423, 7.842, 9.711], [0.532, 1.453, 10.842], [9.86, 10.242, 12.403], [1.274, 2.852, 11.15], [6.382, 10.398, 5.457], [2.355, 1.893, 7.719], [1.275, 7.773, 10.599], [4.045, 2.23, 9.677], [6.796, 2.116, 11.634], [8.192, 1.866, 5.663], [3.84, 1.648, 11.188], [2.261, 3.598, 5.735], [1.641, 7.225, 9.123], [8.988, 4.465, 5.508], [10.089, 5.284, 11.189], [7.184, 5.079, 11.404], [4.531, 2.146, 24.379], [10.407, 5.114, 14.583], [3.242, 3.899, 24.749], [6.168, 7.273, 19.332], [1.866, 3.898, 23.28], [0.744, 9.149, 22.983], [8.524, 5.642, 22.789], [8.518, 9.143, 22.788], [4.889, 8.838, 18.11], [4.528, 9.146, 24.38], [5.482, 2.145, 19.651], [5.997, 5.647, 22.982], [5.682, 7.396, 24.8], [7.462, 5.666, 19.212], [3.27, 9.147, 22.797], [6.138, 4.024, 19.56], [2.138, 5.523, 19.194], [9.283, 3.507, 17.589], [4.697, 8.146, 15.146], [8.488, 7.395, 24.741], [7.361, 0.536, 20.863], [2.613, 7.518, 16.833], [1.865, 7.399, 23.281], [9.812, 7.346, 20.513], [3.237, 0.397, 24.751], [3.211, 9.067, 20.715], [2.13, 7.365, 21.173], [4.534, 5.646, 24.377], [9.882, 0.425, 20.942], [7.117, 3.898, 23.274], [4.572, 0.065, 20.517], [10.928, 7.399, 24.804], [5.684, 3.897, 24.802], [3.24, 7.399, 24.753], [2.203, 3.778, 21.179], [7.333, 7.344, 21.134], [9.776, 9.146, 24.372], [3.274, 5.65, 22.796], [0.746, 2.149, 22.983], [5.992, 9.149, 22.984], [4.634, 3.974, 21.006], [9.778, 2.148, 24.373], [6.035, 0.257, 19.177], [0.764, 0.307, 19.409], [5.68, 0.398, 24.804], [3.745, 2.127, 20.747], [8.487, 0.399, 24.737], [10.927, 0.398, 24.801], [1.073, 3.87, 19.566], [7.21, 9.045, 19.24], [8.49, 3.9, 24.75], [9.975, 5.04, 18.823], [7.11, 0.398, 23.272], [8.52, 2.156, 22.789], [8.72, 9.14, 20.593], [0.749, 5.65, 22.988], [10.931, 3.896, 24.803], [2.1, 0.479, 21.083], [1.863, 0.398, 23.279], [9.778, 5.646, 24.375], [5.436, 4.977, 14.931], [7.921, 2.822, 18.897], [7.112, 7.398, 23.271], [9.85, 7.778, 13.843], [3.496, 5.741, 20.665], [2.656, 4.999, 14.422], [2.129, 9.28, 19.046], [3.272, 2.144, 22.797], [8.837, 5.612, 20.685], [5.994, 2.149, 22.984], [8.838, 2.198, 20.691], [7.04, 0.26, 17.233], [3.142, 10.236, 16.092], [4.905, 5.632, 19.198], [6.537, 1.906, 15.078], [6.196, 6.742, 17.135], [10.358, 2.217, 19.076], [9.946, 9.41, 18.941], [9.08, 1.928, 16.222], [6.523, 5.24, 16.296], [5.952, 4.001, 17.4], [0.67, 7.352, 18.529], [1.008, 2.635, 14.194], [7.527, 6.554, 14.745], [7.707, 0.902, 15.753], [10.032, 3.894, 21.023], [3.0, 2.765, 16.026], [9.303, 6.619, 14.945], [8.313, 4.698, 16.3], [4.532, 1.006, 17.75], [4.611, 7.609, 20.61], [8.17, 10.054, 14.508], [1.276, 0.835, 17.407], [2.927, 1.477, 17.186], [4.514, 6.439, 13.508], [0.762, 3.853, 16.876], [2.625, 2.371, 18.98], [3.865, 8.69, 16.607], [9.744, 7.217, 16.533], [1.339, 4.016, 15.1], [7.422, 3.886, 21.176]]}, "run_times": ["melt and quench of 2 cells with the learned potential PET-MAD, 64 runs (173 atoms): 2,351 to 5,609 s each on 4 vCPUs (AMD EPYC, Intel Xeon).", "r²SCAN relaxation, 127 runs (173 atoms): 161 to 933 s each on 16 vCPUs (AMD EPYC, Intel Xeon).", "HSE06 single point, 4 runs (173 atoms): 524 to 1,061 s each on 16 vCPUs (AMD EPYC, Intel Xeon)."]}